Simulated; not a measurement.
{"kind": "a ferroelectric domain wall's energy and its barrier to moving", "material": "Hf₀.₅Zr₀.₅O₂ (ordered, in planes that alternate along c)", "phase": "the polar orthorhombic phase (Pca2₁), with its long axis a, its polar and spacer layers of oxygen stacked along b, and its polar axis c. Its non-polar parent is taken as the cubic fluorite", "condition": "on its own relaxed lattice", "wall": "180° wall on (100), with the tetragonal pattern kept and the polar layers in register", "domains": "B is A under the operation (−a,b,−c) about a cation's site of the cubic fluorite. The tetragonal pattern is the oxygen columns' alternating shift along a.", "route": "As the wall moves, the threefold oxygens pass through the cations' plane, into the next tetrahedron along c.", "method": "Plane-wave PAW DFT at 0 K, with no applied field and no zero-point energy, in our DFT code, whose builds are named with the runs below. The main method is r²SCAN+rVV10, on whose forces the structures were relaxed. The periodic cell has 120 sites and two walls, and is 53 Å long. Its first two vectors are the single domain's, and its third was free. The two domains were joined at a plane and relaxed, from 1 start. The learned potential PET-MAD then relaxed 15 shaken or shifted copies of one wall, and found no other low form that passed our tests. The step is a climbing elastic band of 11 images, on which one wall moves by 2.63 Å to its next like place, everywhere at once. PET-MAD relaxed 2 starting paths, and DFT 2 of them, with steps that the potential proposed. For those starts and steps, a rough term for long-range electric fields was added to the potential. All that was done again in r²SCAN and PBEsol, each from its own relaxed crystal. The values in LDA and HSE06 are single points on the main method's structures, stretched to each one's own lattice, which tend to agree better than separate relaxations would. Our DFT code's energies are on a 4×4×1 k-mesh through Γ, where the relaxations had it shifted, at a cutoff of 540 eV (510 in HSE06). Its search for lower electronic states was on for each of those points, which were closed shells, without spin. A real wall moves far more easily, by small nuclei and with the help of heat.", "numerical_checks": "In a few early wurtzites and PbTiO₃, VASP's wall energies and barriers on the same structures lay within 3% of these. In 19 walls a search three times as wide changed no energy by over 0.1%, and lowered no barrier by over 3.4 mJ/m² (7%). In short cells of 17 wurtzites and PbTiO₃ the RPA's wall energies lay 3 to 14% over r²SCAN's, and its barriers within 9%. In AgI, CuI and CuBr its energies were 25 to 290% higher, and its barriers up to 41%. In nine fluorites its energies lay within 3%, but for the Pbca wall's, which were about 10 mJ/m² (35 to 71%) lower, and its barriers were up to 54% higher. In longer cells GaN's values moved by under 1%, and the energy and barrier of PbTiO₃'s 90° wall by 1.5 and 11%.", "series": ["Domain walls in Hf₀.₅Zr₀.₅O₂ (ordered, in planes that alternate along c), on its own relaxed lattice, changing the wall", "The 180° wall on (100), with the tetragonal pattern kept and the polar layers in register, moving so that the threefold oxygens pass through the cations' plane, into the next tetrahedron along c, in crystals of the fluorite family on their own lattices, changing the crystal"], "lab_check": "No measured wall energy, barrier or binding energy was found for HfO₂ or ZrO₂, so these values are unchecked. Of the first twelve 180° walls calculated in Hf₀.₅Zr₀.₅O₂, the main method's lowest is the one that is locally Pbca, which is the one that has been imaged (PMC8814215). That is a weak test, since earlier calculations agree. A preprint's line scans find more La at two of HfO₂'s walls than in the domains (arXiv:2603.15041), and our mark, set beforehand, was that La paired with a vacancy binds by over 0.05 eV at more than half of the walls. It does so at four of the six that were calculated, one of them by only 0.07 eV, and the other two give no binding, since the vacancy hops. That too is weak, as it tests only a sign, and our rule for telling a hop was settled after those runs.", "doubts": ["Some of these results are doubtful; see the notes after them."], "wall_energy_mJ_per_m2": {"r²SCAN+rVV10": 251.6, "r²SCAN": 225.3, "PBEsol": 219.2, "LDA": 242.2, "HSE06": 198.6}, "barrier_to_one_step_mJ_per_m2": {"r²SCAN+rVV10": 931.1, "r²SCAN": 928.8, "PBEsol": 876.2, "LDA": 896.0, "HSE06": 915.2}, "agreement": "The methods agree on the sign of the wall's energy, and span 21% of the largest value. The methods agree on the sign of the barrier, and span 6% of the largest value.", "frame": "The wall lies in the xy plane, with the domain A above it and B below, and a step moves it upwards, so that B grows. From the non-polar parent, A's cations are shifted against its anions towards +x, and B's towards −x, and at a 90° wall both towards +z as well. A row is a line of atoms along x.", "in_r²SCAN+rVV10": {"single_domain": {"lattice_Å": {"a": 5.251, "b": 5.039, "c": 5.063}, "change_of_polarisation_as_the_wall_passes_by_Berry_phases_µC_per_cm2": 134.4}, "expansion_across_the_wall_pm": 2, "offset_of_A's_cation_lattice_from_B's_along_x_and_y_pm": [46, 32], "rows_across_the_wall": {"columns": "element, height above the wall (Å), shift along x (Å) from the middle of its four cations in the cubic parent", "rows": ["O -8.1 0.567", "O -8.1 0.005", "O -5.5 0.561", "O -5.5 0.007", "O -2.9 0.544", "O -2.9 0.006", "O -0.2 0.458", "O -0.2 0.007", "O 2.4 0.000", "O 2.4 0.000", "O 5.0 -0.458", "O 5.0 -0.007", "O 7.6 -0.545", "O 7.6 -0.006"]}, "bonds_and_charges": {"about": "An ion's neighbours are the counter-ions within 1.27 times the mean of its three shortest bonds.", "in_a_domain": {"Hf": {"ions_by_number_of_neighbours": {"7": 2}, "shortest_mean_longest_bond_Å": [2.032, 2.144, 2.231], "least_and_most_Bader_charge": [2.73, 2.73]}, "Zr": {"ions_by_number_of_neighbours": {"7": 2}, "shortest_mean_longest_bond_Å": [2.032, 2.16, 2.248], "least_and_most_Bader_charge": [2.69, 2.69]}, "O": {"least_and_most_Bader_charge": [-1.36, -1.34]}}, "within_2.9_Å_of_the_wall": {"O": {"least_and_most_Bader_charge": [-1.37, -1.34]}, "Hf": {"ions_by_number_of_neighbours": {"7": 2}, "shortest_mean_longest_bond_Å": [2.021, 2.143, 2.251], "least_and_most_Bader_charge": [2.72, 2.73]}, "Zr": {"ions_by_number_of_neighbours": {"7": 2}, "shortest_mean_longest_bond_Å": [2.032, 2.158, 2.306], "least_and_most_Bader_charge": [2.69, 2.69]}}, "the_same_at_the_top_of_the_step": {"O": {"least_and_most_Bader_charge": [-1.37, -1.32]}, "Hf": {"ions_by_number_of_neighbours": {"7": 2}, "shortest_mean_longest_bond_Å": [2.041, 2.144, 2.321], "least_and_most_Bader_charge": [2.73, 2.73]}, "Zr": {"ions_by_number_of_neighbours": {"7": 2}, "shortest_mean_longest_bond_Å": [1.96, 2.161, 2.404], "least_and_most_Bader_charge": [2.67, 2.69]}}}, "step": {"wall's_area_in_the_cell_Å2": 25.5, "images'_energies_meV": [0, 32, 168, 325, 1004, 1482, 1298, 1051, 540, 35, 161, 14, 0], "share_of_the_step's_dipole_by_formal_charges": [0.0, -0.05, -0.35, -0.61, -0.5, -0.36, -0.33, -0.4, 0.08, 0.15, 0.63, 1.0, 1.0], "furthest_move": "O, by 2.52 Å"}}, "in_r²SCAN": {"lattice_Å": {"a": 5.266, "b": 5.051, "c": 5.078}, "change_of_polarisation_as_the_wall_passes_by_Berry_phases_µC_per_cm2": 137.3}, "in_PBEsol": {"lattice_Å": {"a": 5.242, "b": 5.034, "c": 5.056}, "change_of_polarisation_as_the_wall_passes_by_Berry_phases_µC_per_cm2": 134.1}, "band_edges": {"about": "On the k-mesh, with the potentials lined up in the middles of the domains.", "r²SCAN+rVV10": {"gap_of_a_single_domain_eV": 4.508, "gap_of_the_cell_with_walls_eV": 4.218, "shifts_of_its_valence_and_conduction_edges_eV": [0.17, -0.12]}, "HSE06": {"gap_of_a_single_domain_eV": 5.621, "gap_of_the_cell_with_walls_eV": 5.334, "shifts_of_its_valence_and_conduction_edges_eV": [0.17, -0.11]}}, "structure_in_r²SCAN+rVV10": {"about": "The atoms within 5.5 Å of the plane where the domains were joined, in Å.", "cell": [[5.063, 0.0, 0.0], [0.0, 5.039, 0.0], [0.219, 0.003, 52.55]], "atoms": ["Hf -0.207 -0.253 -5.423", "Zr 2.323 2.441 -5.099", "O 1.059 3.812 -4.052", "O 3.607 3.800 -3.842", "O -0.916 1.428 -4.535", "O 1.596 1.452 -3.348", "Hf -0.199 2.435 -2.794", "Zr 2.328 -0.227 -2.469", "O 1.072 3.437 -1.435", "O 3.624 3.424 -1.196", "O -0.957 0.783 -1.883", "O 1.492 0.822 -0.780", "Hf -0.162 -0.275 -0.165", "Zr 2.335 2.433 0.159", "O 1.252 3.909 1.191", "O 3.820 3.650 1.437", "O 1.318 1.446 1.815", "O 3.755 1.074 0.812", "Hf 0.171 2.793 2.793", "Zr 2.737 0.086 2.469", "O 1.448 4.134 3.824", "O 4.000 4.121 4.062", "O 0.966 1.736 4.511", "O 3.580 1.697 3.408", "Hf 0.208 0.084 5.421", "Zr 2.744 2.746 5.097"]}, "notes_on_the_results": {"doubts": ["In r²SCAN+rVV10: The cell's two walls aren't alike, so the energy rests on their mean, while the step is one's.", "Only the band's two ends follow the named route, as on the way its dipole runs back by up to 75% of the step's in at least one functional. So the barrier is that of carrying a row of oxygens by 2.5 Å, and isn't what limits the wall, which steps far more easily by its other route."]}, "run_times": ["r²SCAN+rVV10 relaxation of the unit cell in our DFT code, with starts or steps proposed by the learned potential PET-MAD, and its Berry phases (12 atoms): 55 s on 8 vCPUs (AMD EPYC).", "r²SCAN+rVV10 relaxations and elastic bands of a clean wall in our DFT code, with starts or steps proposed by the learned potential PET-MAD and a rough term for long-range fields (120 atoms): 5,512 s on 16 vCPUs (AMD EPYC).", "r²SCAN+rVV10 single points in our DFT code, with a search for lower electronic states (120 atoms): 1,460 s on 16 vCPUs (Intel Xeon).", "LDA relaxation of the unit cell in our DFT code, with starts or steps proposed by the learned potential PET-MAD, and its Berry phases (12 atoms): 55 s on 8 vCPUs (AMD EPYC).", "LDA single points in our DFT code, with a search for lower electronic states (120 atoms): 164 s on 16 vCPUs (AMD EPYC).", "HSE06 relaxation of the unit cell in our DFT code, with starts or steps proposed by the learned potential PET-MAD (12 atoms): 60 s on 8 vCPUs (AMD EPYC).", "HSE06 single points in our DFT code, with a search for lower electronic states (120 atoms): 116 s on one H100.", "r²SCAN relaxation of the unit cell in our DFT code, with starts or steps proposed by the learned potential PET-MAD, and its Berry phases (12 atoms): 61 s on 8 vCPUs (AMD EPYC).", "r²SCAN relaxations and elastic bands of a clean wall in our DFT code, with starts or steps proposed by the learned potential PET-MAD and a rough term for long-range fields (120 atoms): 6,087 s on 16 vCPUs (AMD EPYC).", "r²SCAN single points in our DFT code, with a search for lower electronic states (120 atoms): 1,363 s on 16 vCPUs (AMD EPYC 9755).", "PBEsol relaxation of the unit cell in our DFT code, with starts or steps proposed by the learned potential PET-MAD, and its Berry phases (12 atoms): 62 s on 8 vCPUs (AMD EPYC).", "PBEsol relaxations and elastic bands of a clean wall in our DFT code, with starts or steps proposed by the learned potential PET-MAD and a rough term for long-range fields (120 atoms): 17,277 s on 16 vCPUs (Intel Xeon).", "PBEsol single points in our DFT code, with a search for lower electronic states (120 atoms): 188 s on 16 vCPUs (AMD EPYC)."]}